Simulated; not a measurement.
{"formula": "SrPd5P3", "space_group": "Cmcm", "property": "Bader charges", "method": {"name": "r²SCAN, with Bader's analysis of the density", "program": "our DFT code", "known_error": "In our tests on over 100 crystals, our DFT code's and VASP's mean charges of an element differed by 0.01 e in the median, and by about 0.3 e at most, in perchlorates, where our DFT code's match a calculation with all the electrons."}, "notes": ["Sites are numbered by element in the order of the structure's list, and are given only where an element's atoms differ by 0.05 e or more.", "A Bader charge is not an oxidation state: in a salt it's usually smaller, and in an alloy it also counts how the atoms share the space.", "Our own script averages the atoms' charges, and gives any maximum of the density on a bond between two like atoms of a non-metal or metalloid to those atoms.", "Electrons between the atoms, as in an electride, count as an atom's unless the density has a maximum there."], "values": {"mean_charges_e": {"Sr": 1.47, "Pd": -0.13, "P": -0.28}, "charges_of_unlike_sites_e": {"Pd1": -0.07, "Pd2": -0.15, "Pd3": -0.13}, "mean_basin_volumes_Å3": {"Sr": 18.7, "Pd": 16.9, "P": 16.5}}, "structure": {"cell": {"a": 3.837, "b": 12.606, "c": 12.653}, "sites": [["Sr", "4c", 0, 0.1484, 0.25], ["Pd", "4a", 0, 0, 0], ["Pd", "8f", 0, 0.2119, 0.5783], ["Pd", "8f", 0, 0.4411, 0.1454], ["P", "4c", 0, 0.8732, 0.25], ["P", "8f", 0, 0.3879, 0.542]], "relaxed_in": "r²SCAN", "starting_structure": "a calculated one from the Alexandria database"}, "ground_state": {"method": "r²SCAN", "program": "our DFT code", "energy_above_hull_meV_per_atom": 25, "magnetic_order": "none"}, "run_times": {"this_property": ["Our DFT code, r²SCAN single point with Bader charges (18 atoms, 324 k-points): 40 s on 16 vCPUs (Intel Xeon)."]}}